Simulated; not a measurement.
{"formula": "CuAs2O6", "space_group": "P4_2/mnm", "property": "magnetic ground state among collinear orders", "method": {"name": "r²SCAN", "program": "dft", "known_error": "On oxides and halides that come out as metals without a U in our tests, it told rightly whether a magnet has a net moment or is an antiferromagnet in 25 of 44, and gave moments to 32 of 38 that have no magnetic order. Its competing phases and elements may have used any of our builds. Put on one zero, their energies agreed within 0.13 meV per atom in nine of ten, but about one magnetic run in fifty ended in another state."}, "notes": ["The moments are spins alone, and a site's is that within a sphere whose radius is about 0.4 of its atom's shortest bond.", "A label such as O2 counts that element's sites, in the structure's order.", "Without a U, r²SCAN can turn an insulating oxide or halide with moments into a metal.", "r²SCAN can give a metal moments that are too large, or that the real one lacks, and can choose the wrong order."], "caution": "Some of these results are doubtful; see the notes after them.", "values": {"magnetic_order": "ferromagnetic", "kind_of_order_is_decided_in_this_method": true, "net_moment_μB_per_formula_unit": 1.03, "magnetisation_T": 0.14, "site_moments_μB": {"Cu": 0.73, "O2": 0.07}, "spin_polarisation_at_fermi_level_percent": -87, "list_of_orders": [{"order": "parallel spins", "energy_meV_per_magnetic_atom": 0}, {"order": "spins opposed in none of the Cu–Cu pairs at 4.45 Å and all at 5.34 Å", "energy_meV_per_magnetic_atom": 5.6}, {"order": "spins opposed in all of the Cu–Cu pairs at 4.45 Å and half at 5.34 Å", "energy_meV_per_magnetic_atom": 6.7}, {"order": "spins opposed in none of the Cu–Cu pairs at 4.45 Å and half at 5.34 Å", "energy_meV_per_magnetic_atom": 7.0}]}, "structure": {"cell": {"a": 4.514, "c": 8.483}, "sites": [["Cu", "2a", 0, 0, 0], ["As", "4e", 0, 0, 0.3317], ["O", "4f", 0.321, 0.321, 0], ["O", "8j", 0.3016, 0.3016, 0.3233]], "relaxed_in": "r²SCAN", "starting_structure": "a guess, made by putting other elements into another crystal's structure, and relaxing or resizing it with learned potentials"}, "ground_state": {"method": "r²SCAN", "program": "dft", "energy_above_hull_meV_per_atom": 96}, "notes_on_the_results": {"notes": ["By their coarse meshes of k-points, the list's energies can be several meV off.", "The polarisation is averaged over about 0.1 eV, and is negative since it favours the minority spin.", "The crystal lies 96 meV per atom above another structure of this formula, one from Alexandria in space group C2/m.", "This is the lowest state found from seven collinear starts. The list's distances and energies, per Cu, are from rougher runs with fewer k-points, on the structure to which parallel spins first relaxed. With the two compared states relaxed and with the full k-points, the best other state lies 4.1 meV per Cu higher. The list leaves out further states, from +28 up."]}}